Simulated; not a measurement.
{"formula": "Ti2InC", "space_group": "P6_3/mmc", "property": "Seebeck coefficient against doping and temperature", "of": {"carriers": "holes"}, "method": {"name": "Boltzmann equation at a constant relaxation time, on HSE06's bands with spin–orbit coupling, as our own script fitted them to its levels and r²SCAN's", "program": "The DFT code and BoltzTraP2 26.3.1", "known_error": "In our tests on five undoped semimetals at 300 K, it had the wrong sign in two, and missed the measured coefficients by 8 to 79 μV/K, while it gave another, Fe₂VAl, a false gap of about 1 eV. In later tests with the DFT code on ScAs and WSi₂, whose bands overlap by over 1 eV, it had the right signs, and missed their small coefficients by up to 7 μV/K. Our only test on a doped crystal whose bands overlap by over 0.1 eV in r²SCAN was Cu₃SbSe₄, which is really a semiconductor, and there it missed measured coefficients by up to 370 μV/K. Our checks add no k-points between the lines that a note describes, so a value can occasionally be off by several times what they show, above all where many bands cross near an edge, as in a supercell."}, "notes": ["Each mass is that of one parabolic band with as many holes and the same conductivity or Seebeck coefficient. Those are of the holes alone, and count the undoped crystal's own among them.", "The values without an axis are for grains of all orientations side by side.", "While one sign of carrier conducts, the coefficient depends on how the relaxation time changes with energy, and not on its length. The second set of values has scattering in proportion to the density of states, which in doped crystals missed measurements by more, nearly always falling short, and sometimes had the wrong sign. Among undoped semimetals it had the measured sign in CoSi, NbP, NbAs, TaAs and ScAs, but on r²SCAN's bands not in Fe₂VAl.", "Doping only moves the Fermi level in the static crystal's bands, which is crude at 10²¹ per cm³. Phonon drag and polarons are left out, and whether the crystal can be so doped or so heated isn't calculated."], "caution": "Some of these results are doubtful; see the notes after them.", "structure": {"cell": {"a": 3.132, "c": 14.138}, "sites": [["Ti", "4f", "1/3", "2/3", 0.5785], ["In", "2c", "1/3", "2/3", 0.25], ["C", "2a", 0, 0, 0]], "relaxed_in": "r²SCAN", "starting_structure": "a calculated one from the Materials Project"}, "values": {"net_doping_per_cm3": [1e+18, 1e+19, 1e+20, 1e+21], "seebeck_coefficient_microvolt_per_K": {"300 K": [8, 8, 8, 7], "600 K": [13, 13, 13, 12], "900 K": [16, 17, 17, 17]}, "seebeck_coefficient_with_scattering_by_density_of_states_microvolt_per_K": {"300 K": [8, 8, 8, 4], "600 K": [12, 12, 11, 6], "900 K": [13, 13, 12, 7]}, "seebeck_coefficient_by_axis_microvolt_per_K": {"a": {"300 K": [8, 8, 8, 7], "600 K": [14, 14, 14, 13], "900 K": [19, 19, 19, 19]}, "c": {"300 K": [3, 3, 4, 2], "600 K": [-3, -3, -2, -1], "900 K": [-13, -13, -12, -7]}}, "conductivity_over_relaxation_time_1e18_per_ohm_m_s": {"300 K": [320, 320, 320, 340], "600 K": [320, 320, 330, 340], "900 K": [330, 330, 330, 340]}, "conductivity_over_relaxation_time_by_axis_1e18_per_ohm_m_s": {"a": {"300 K": [450, 450, 450, 480], "600 K": [450, 450, 450, 480], "900 K": [450, 450, 450, 480]}, "c": {"300 K": [70, 70, 70, 72], "600 K": [71, 71, 71, 71], "900 K": [73, 73, 73, 72]}}, "undoped_seebeck_coefficient_microvolt_per_K": {"300 K": 8, "600 K": 13, "900 K": 16}, "undoped_seebeck_coefficient_with_scattering_by_density_of_states_microvolt_per_K": {"300 K": 8, "600 K": 12, "900 K": 13}, "undoped_seebeck_coefficient_by_axis_microvolt_per_K": {"a": {"300 K": 8, "600 K": 14, "900 K": 19}, "c": {"300 K": 3, "600 K": -3, "900 K": -13}}, "undoped_conductivity_over_relaxation_time_1e18_per_ohm_m_s": {"300 K": 320, "600 K": 320, "900 K": 330}, "undoped_conductivity_over_relaxation_time_by_axis_1e18_per_ohm_m_s": {"a": {"300 K": 450, "600 K": 450, "900 K": 450}, "c": {"300 K": 70, "600 K": 71, "900 K": 73}}, "undoped_carriers_of_each_sign_per_cm3": {"300 K": 9.9e+21, "600 K": 1e+22, "900 K": 1e+22}, "fermi_level_below_the_valence_band_top_eV": {"300 K": [1.03, 1.03, 1.03, 1.09], "600 K": [1.03, 1.03, 1.03, 1.09], "900 K": [1.03, 1.03, 1.03, 1.09]}, "conductivity_mass_in_electron_masses": {"300 K": [1.5, 1.5, 1.5, 1.5], "600 K": [1.5, 1.5, 1.5, 1.5], "900 K": [1.5, 1.5, 1.5, 1.5]}, "seebeck_mass_in_electron_masses": {"300 K": [1.6, 1.6, 1.6, 1.6], "600 K": [1.5, 1.5, 1.5, 1.5], "900 K": [1.4, 1.4, 1.4, 1.4]}, "highest_power_factor_over_relaxation_time_1e10_W_per_m_K2_s": {"300 K": null, "600 K": 5.4, "900 K": 9.8}, "doping_at_that_power_factor_per_cm3": {"300 K": null, "600 K": 5e+20, "900 K": 1e+21}, "seebeck_coefficient_at_that_power_factor_microvolt_per_K": {"300 K": null, "600 K": 13, "900 K": 17}, "overlap_of_these_bands_eV": 2.41}, "ground_state": {"method": "r²SCAN", "program": "dft", "energy_above_hull_meV_per_atom": 0, "magnetic_order": "none"}, "notes_on_the_results": {"notes": ["The bands are r²SCAN's, corrected by a fit to HSE06's own levels at 56 k-points. Near the edges the fit misses a point that is left out of it by about 14 meV, on average.", "The bands have an overlap of 2.41 eV, against an overlap of 1.87 eV in r²SCAN with spin–orbit coupling. A narrow gap or an overlap can change much with the method, and these results with it.", "The sums count the calculated bands' states within 1.2 eV of the band edges, with BoltzTraP2's limit on the Fermi function's argument (fd._FD_XMAX) set to 60. For the second set, our script finds the mean squared velocity at each energy in bins of 0.005 meV, on up to eight randomly shifted k-meshes.", "BoltzTraP2 interpolated the bands from 2,239 k-points that symmetry leaves distinct, and misses further points in and around the overlap by about 5 meV. The crystal's lattice planes lie up to 14.1 Å apart, so each k-point near a band edge was put on a line of 12 across the zone, at right angles to those planes. As a check, the sums were repeated with lines of half as many, and with a Fourier series that is smoother from one line to the next, and on a coarser mesh of the interpolated bands, each time with other random shifts. That changes the given tables of Seebeck coefficients and conductivities by 3% or less, with a coefficient's size taken as at least 86 μV/K and at most 500. Any that it changes by over 5%, or doesn't give, is null, as is an axis's coefficient wherever its conductivity is. So is any mass or power factor that rests on one, or itself changes by over 10%, or whose best doping isn't settled.", "If the real crystal has a gap, even HSE06 may leave it too narrow or closed, since the structure was relaxed without one, which can move the bonds that set it.", "The undoped crystal's own electrons and holes change the coefficient by 10 μV/K or more up to 10²¹ per cm³ at 300 K, up to 10²¹ at 600 K and up to 10²¹ at 900 K, and the second set's often at heavier doping and lower temperature too. Those values hang on the overlap, and on giving electrons and holes the same relaxation time.", "The undoped values hang on the overlap, and the coefficient above all on the assumption that electrons and holes have the same relaxation time.", "The highest power factor is sought among the dopings of 10¹⁷ to 10²¹ per cm³ that give the coefficient the carriers' own sign, and leave the Fermi level within 0.5 eV of the overlap. At 900 K it is still rising at one of those limits. At 600 and 900 K its coefficient is under 100 μV/K in size, so the carriers' own conduction of heat would leave a poor thermoelectric."]}, "run_times": {"this_property": ["r²SCAN+SOC single point with band energies, 20 runs (8 atoms, 507 k-points): from 9 s (bands at 20 k-points) to 35 s (bands at 149 k-points) on 16 vCPUs, summing to 6.7 min.", "Gaussian-process model of a hybrid's correction to the bands, 4 runs: 2 s each on 4 vCPUs (Intel Xeon), summing to 8 s.", "HSE06+SOC single point with band energies, 3 runs (8 atoms, 72 k-points, light settings): from 5.7 min (bands at 12 k-points) to 8.3 min (bands at 18 k-points) on 16 vCPUs (AMD EPYC), summing to 21 min.", "BoltzTraP2, band interpolation and Boltzmann transport, 3 runs (8 atoms, 13 bands): from 1.9 min to 4.6 min (both of those: 2,239 irreducible k-points) on 4 vCPUs (Intel Xeon), summing to 9.6 min.", "BoltzTraP2, band interpolation and Boltzmann transport (8 atoms, 13 bands, 2,239 irreducible k-points): 3.7 min on 16 vCPUs (AMD EPYC).", "Together these used 9.0 vCPU-hours."]}}